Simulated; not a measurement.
{"formula": "Ti4Ta2C5", "space_group": "C2/m", "property": "Bader charges", "method": {"name": "r²SCAN, with Bader's analysis of the density", "program": "our DFT code", "known_error": "In our tests on over 100 crystals, our DFT code's and VASP's mean charges of an element differed by 0.01 e in the median, and by about 0.3 e at most, in perchlorates, where our DFT code's match a calculation with all the electrons."}, "notes": ["Sites are numbered by element in the order of the structure's list, and are given only where an element's atoms differ by 0.05 e or more.", "A Bader charge is not an oxidation state: in a salt it's usually smaller, and in an alloy it also counts how the atoms share the space.", "Our own script averages the atoms' charges, and gives any maximum of the density on a bond between two like atoms of a non-metal or metalloid to those atoms.", "Electrons between the atoms, as in an electride, count as an atom's unless the density has a maximum there.", "The values leave out spin–orbit coupling."], "values": {"mean_charges_e": {"Ti": 1.62, "Ta": 1.7, "C": -1.98}, "charges_of_unlike_sites_e": {"C1": -1.93, "C2": -1.96, "C3": -2.02}, "mean_basin_volumes_Å3": {"Ti": 9.1, "Ta": 13.3, "C": 12.6}}, "structure": {"cell": {"a": 5.374, "b": 9.313, "c": 5.345, "beta": 109.67}, "sites": [["Ti", "8j", 0.239, 0.1778, 0.247], ["Ta", "4i", 0.236, 0, 0.7651], ["C", "2a", 0, 0, 0], ["C", "4g", 0, 0.3323, 0], ["C", "4h", 0, 0.1684, 0.5]], "relaxed_in": "r²SCAN", "starting_structure": "a calculated one, made by putting other elements into a structure from the Materials Project or the Crystallography Open Database and relaxing it with the learned potential PET-OMat"}, "ground_state": {"method": "r²SCAN", "program": "our DFT code", "energy_above_hull_meV_per_atom": 0, "magnetic_order": "none"}, "run_times": {"this_property": ["Our DFT code, r²SCAN single point with Bader charges (11 atoms, 9×9×9 k-mesh): 14 s on 16 vCPUs (AMD EPYC)."]}}